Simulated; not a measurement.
{"series": "Core levels after adsorption of the compounds SiX4 on bare Rh(111)", "what_changes": "the ligands", "about": "These values are gathered from the members' own records, and the series may have further members that aren't given here. A pair of members is compared in the methods that have both. The methods disagree on it if two put it in opposite orders, each by more than any stated margin, and it's otherwise too close to tell if one is within that margin. Signs are counted likewise. A percentage is null where the mean size is within the margin. Agreement between methods doesn't show that they're right.", "quantities": [{"quantity": "Si 2p3/2 binding energy from the Fermi level, in eV", "methods_and_checks": ["Plane-wave PAW DFT in VASP 6.6.1, as the difference of total energies with and without a core hole, corrected on a surface for the hole's periodic images. Each functional takes the same structure, which r²SCAN+rVV10 in our DFT code relaxed, mostly from a learned potential's proposal. Each element's binding energies are tied to one measured line, so the functionals' agreement on their size shows little, and it's their changes between members that test them. The runs have a frozen core, and on our test molecules r²SCAN's 2p shifts of Al, Si, P and S were on average 6 to 7% larger than all-electron PySCF's, by up to 0.6 eV, and some metals' were off by as large a share or more. A small shift whose initial- and final-state parts nearly cancel can be off by a larger one. A member with unlike atoms of an element gives the sort that its note names. Unless the quantity names an element, that atom can be of another element from one member to the next, as the one that binds comes first. Outside metals each face has its own zero, its vacuum level, so a change of binding energy between faces includes that of their potentials, and spectra wouldn't show it as it stands. Members can differ in their site and coverage, and their own records have the known errors."], "members": [{"member": "SiCl4", "note": "2p3/2 of Si in SiCl4, bonded to 4 Cl; its sort is unchecked against measurements", "r²SCAN": 103.49, "RPBE": 103.18, "PBEsol": 103.12}, {"member": "SiBr4", "note": "2p3/2 of Si in SiBr4, bonded to 4 Br; its sort is unchecked against measurements", "r²SCAN": 102.18, "RPBE": 101.96, "PBEsol": 102.03}, {"member": "SiMe4", "note": "2p3/2 of Si in SiMe4, bonded to 4 C; its own record has a doubt; its sort is unchecked against measurements. With a hole in every cell the work function is under 2 eV, so the species probably draws too many electrons.", "r²SCAN": 99.92, "RPBE": 99.91, "PBEsol": 99.78}, {"member": "Si(OEt)4", "note": "2p3/2 of Si in Si(OEt)4, bonded to 4 O; its own record has a doubt; its sort is unchecked against measurements. With a hole in every cell the work function is under 2 eV, so the species probably draws too many electrons.", "r²SCAN": 103.26, "RPBE": 103.06, "PBEsol": 102.91}], "agreement": {"margin": 0.1, "all methods": {"on_each_member's_sign": {"agree": 4, "disagree": 0}, "on_each_pair's_order": {"agree": 6, "disagree": 0}}, "RPBE against r²SCAN": {"on_each_member's_sign": {"agree": 4, "disagree": 0}, "on_each_pair's_order": {"agree": 6, "disagree": 0}, "mean_difference": -0.185, "mean_absolute_difference_as_percent_of_the_mean_size": 0.2, "mean_absolute_difference_in_changes_between_members_as_percent_of_their_mean_size": 7.8}, "PBEsol against r²SCAN": {"on_each_member's_sign": {"agree": 4, "disagree": 0}, "on_each_pair's_order": {"agree": 6, "disagree": 0}, "mean_difference": -0.253, "mean_absolute_difference_as_percent_of_the_mean_size": 0.2, "mean_absolute_difference_in_changes_between_members_as_percent_of_their_mean_size": 7.5}}}, {"quantity": "shift of the named atom's line from the free molecule's, in eV", "methods_and_checks": ["Plane-wave PAW DFT in VASP 6.6.1, as the difference of total energies with and without a core hole, corrected on a surface for the hole's periodic images. Each functional takes the same structure, which r²SCAN+rVV10 in our DFT code relaxed, mostly from a learned potential's proposal. Each element's binding energies are tied to one measured line, so the functionals' agreement on their size shows little, and it's their changes between members that test them. The runs have a frozen core, and on our test molecules r²SCAN's 2p shifts of Al, Si, P and S were on average 6 to 7% larger than all-electron PySCF's, by up to 0.6 eV, and some metals' were off by as large a share or more. A small shift whose initial- and final-state parts nearly cancel can be off by a larger one. A member with unlike atoms of an element gives the sort that its note names. Unless the quantity names an element, that atom can be of another element from one member to the next, as the one that binds comes first. Outside metals each face has its own zero, its vacuum level, so a change of binding energy between faces includes that of their potentials, and spectra wouldn't show it as it stands. Members can differ in their site and coverage, and their own records have the known errors."], "members": [{"member": "SiCl4", "note": "2p3/2 of Si in SiCl4, bonded to 4 Cl; counted from free SiCl4's Si bonded to 4 Cl; its sort is unchecked against measurements", "r²SCAN": -1.58, "RPBE": -1.76, "PBEsol": -1.58}, {"member": "SiBr4", "note": "2p3/2 of Si in SiBr4, bonded to 4 Br; counted from free SiBr4's Si bonded to 4 Br; its sort is unchecked against measurements", "r²SCAN": -2.34, "RPBE": -2.4, "PBEsol": -2.16}, {"member": "SiMe4", "note": "2p3/2 of Si in SiMe4, bonded to 4 C; counted from free SiMe4's Si bonded to 4 C; its own record has a doubt; its sort is unchecked against measurements. With a hole in every cell the work function is under 2 eV, so the species probably draws too many electrons.", "r²SCAN": -0.65, "RPBE": -0.77, "PBEsol": -0.67}, {"member": "Si(OEt)4", "note": "2p3/2 of Si in Si(OEt)4, bonded to 4 O; counted from free Si(OEt)4's Si bonded to 4 O; its own record has a doubt; its sort is unchecked against measurements. With a hole in every cell the work function is under 2 eV, so the species probably draws too many electrons.", "r²SCAN": 0.89, "RPBE": 0.72, "PBEsol": 0.84}], "agreement": {"margin": 0.1, "all methods": {"on_each_member's_sign": {"agree": 4, "disagree": 0}, "on_each_pair's_order": {"agree": 6, "disagree": 0}}, "RPBE against r²SCAN": {"on_each_member's_sign": {"agree": 4, "disagree": 0}, "on_each_pair's_order": {"agree": 6, "disagree": 0}, "mean_difference": -0.133, "mean_absolute_difference_as_percent_of_the_mean_size": 9.7, "mean_absolute_difference_in_changes_between_members_as_percent_of_their_mean_size": 3.9}, "PBEsol against r²SCAN": {"on_each_member's_sign": {"agree": 4, "disagree": 0}, "on_each_pair's_order": {"agree": 6, "disagree": 0}, "mean_difference": 0.0275, "mean_absolute_difference_as_percent_of_the_mean_size": 4.6, "mean_absolute_difference_in_changes_between_members_as_percent_of_their_mean_size": 6.7}}}, {"quantity": "shift from the substrate's own line, of a surface atom that the species has changed, in eV", "methods_and_checks": ["Plane-wave PAW DFT in VASP 6.6.1, as the difference of total energies with and without a core hole, corrected on a surface for the hole's periodic images. Each functional takes the same structure, which r²SCAN+rVV10 in our DFT code relaxed, mostly from a learned potential's proposal. Each element's binding energies are tied to one measured line, so the functionals' agreement on their size shows little, and it's their changes between members that test them. The runs have a frozen core, and on our test molecules r²SCAN's 2p shifts of Al, Si, P and S were on average 6 to 7% larger than all-electron PySCF's, by up to 0.6 eV, and some metals' were off by as large a share or more. A small shift whose initial- and final-state parts nearly cancel can be off by a larger one. A member with unlike atoms of an element gives the sort that its note names. Unless the quantity names an element, that atom can be of another element from one member to the next, as the one that binds comes first. Outside metals each face has its own zero, its vacuum level, so a change of binding energy between faces includes that of their potentials, and spectra wouldn't show it as it stands. Members can differ in their site and coverage, and their own records have the known errors."], "members": [{"member": "SiCl4", "note": "3d5/2 of surface Rh bonded to 9 Rh, and to Cl of the species; its sort is unchecked against measurements", "r²SCAN": -0.44, "RPBE": -0.45, "PBEsol": -0.43}, {"member": "SiBr4", "note": "3d5/2 of surface Rh bonded to 9 Rh, and to Br of the species; its sort is unchecked against measurements", "r²SCAN": -0.37, "RPBE": -0.38, "PBEsol": -0.37}, {"member": "SiMe4", "note": "3d5/2 of surface Rh bonded to H and 9 Rh; its sort is unchecked against measurements", "r²SCAN": -0.37, "RPBE": -0.39, "PBEsol": -0.37}, {"member": "Si(OEt)4", "note": "3d5/2 of surface Rh bonded to 9 Rh, and to O of the species; its sort is unchecked against measurements", "r²SCAN": -0.33, "RPBE": -0.35, "PBEsol": -0.33}], "agreement": {"margin": 0.1, "all methods": {"on_each_member's_sign": {"agree": 4, "disagree": 0}, "on_each_pair's_order": {"agree": 0, "disagree": 0, "too_close_to_tell": 6}}, "RPBE against r²SCAN": {"on_each_member's_sign": {"agree": 4, "disagree": 0}, "on_each_pair's_order": {"agree": 0, "disagree": 0, "too_close_to_tell": 6}, "mean_difference": -0.015, "mean_absolute_difference_as_percent_of_the_mean_size": 4.0, "mean_absolute_difference_in_changes_between_members_as_percent_of_their_mean_size": null}, "PBEsol against r²SCAN": {"on_each_member's_sign": {"agree": 4, "disagree": 0}, "on_each_pair's_order": {"agree": 0, "disagree": 0, "too_close_to_tell": 6}, "mean_difference": 0.0025, "mean_absolute_difference_as_percent_of_the_mean_size": 0.7, "mean_absolute_difference_in_changes_between_members_as_percent_of_their_mean_size": null}}}, {"quantity": "C 1s binding energy from the Fermi level, in eV", "methods_and_checks": ["Plane-wave PAW DFT in VASP 6.6.1, as the difference of total energies with and without a core hole, corrected on a surface for the hole's periodic images. Each functional takes the same structure, which r²SCAN+rVV10 in our DFT code relaxed, mostly from a learned potential's proposal. Each element's binding energies are tied to one measured line, so the functionals' agreement on their size shows little, and it's their changes between members that test them. The runs have a frozen core, and on our test molecules r²SCAN's 2p shifts of Al, Si, P and S were on average 6 to 7% larger than all-electron PySCF's, by up to 0.6 eV, and some metals' were off by as large a share or more. A small shift whose initial- and final-state parts nearly cancel can be off by a larger one. A member with unlike atoms of an element gives the sort that its note names. Unless the quantity names an element, that atom can be of another element from one member to the next, as the one that binds comes first. Outside metals each face has its own zero, its vacuum level, so a change of binding energy between faces includes that of their potentials, and spectra wouldn't show it as it stands. Members can differ in their site and coverage, and their own records have the known errors."], "members": [{"member": "SiMe4", "note": "1s of C in SiMe4, bonded to 3 H and Si; the mean of 3 at 284.51 and 1 at 283.30 in r²SCAN; its own record has a doubt; its sort is unchecked against measurements. With a hole in every cell the work function is under 2 eV, so the species probably draws too many electrons.", "r²SCAN": 284.21, "RPBE": 284.21, "PBEsol": 284.07}, {"member": "Si(OEt)4", "note": "1s of C in Si(OEt)4, bonded to 2 H, O and C; its own record has a doubt; its sort is unchecked against measurements. With a hole in every cell the work function is under 2 eV, so the species probably draws too many electrons.", "r²SCAN": 286.74, "RPBE": 286.61, "PBEsol": 286.52}], "agreement": {"margin": 0.1, "all methods": {"on_each_member's_sign": {"agree": 2, "disagree": 0}, "on_each_pair's_order": {"agree": 1, "disagree": 0}}, "RPBE against r²SCAN": {"on_each_member's_sign": {"agree": 2, "disagree": 0}, "on_each_pair's_order": {"agree": 1, "disagree": 0}, "mean_difference": -0.065, "mean_absolute_difference_as_percent_of_the_mean_size": 0.0, "mean_absolute_difference_in_changes_between_members_as_percent_of_their_mean_size": 5.1}, "PBEsol against r²SCAN": {"on_each_member's_sign": {"agree": 2, "disagree": 0}, "on_each_pair's_order": {"agree": 1, "disagree": 0}, "mean_difference": -0.18, "mean_absolute_difference_as_percent_of_the_mean_size": 0.1, "mean_absolute_difference_in_changes_between_members_as_percent_of_their_mean_size": 3.2}}}]}